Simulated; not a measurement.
{"formula": "BaSrNF", "space_group": "R3m", "property": "Seebeck coefficient against doping and temperature", "of": {"carriers": "electrons"}, "method": {"name": "Boltzmann equation at a constant relaxation time, on r²SCAN's bands with spin–orbit coupling", "program": "The DFT code and BoltzTraP2 26.3.1", "known_error": "In our only tests with gaps over 1 eV in r²SCAN, on three oxides and TiCoSb, whose gaps reach 2.2 eV, it fell short of all 14 measured coefficients, typically by a third."}, "notes": ["BoltzTraP2 interpolated the bands from 159 k-points that symmetry leaves distinct, and misses further points near the edges by about 1 meV.", "Each mass is that of one parabolic band with as many electrons and the same conductivity or Seebeck coefficient.", "The values without an axis are for grains of all orientations side by side.", "While one sign of carrier conducts, the coefficient depends on how the relaxation time changes with energy, and not on its length. The second set of values has scattering in proportion to the density of states, which in doped crystals missed measurements by more, nearly always falling short, and sometimes had the wrong sign.", "Doping only moves the Fermi level in the static crystal's bands, which is crude at 10²¹ per cm³. Phonon drag and polarons are left out, and whether the crystal can be so doped or so heated isn't calculated.", "The remaining notes are on the crystal's structure and ground state.", "The gap in r²SCAN is typically 20 to 30% too narrow, by our tests."], "caution": "Some of these results are doubtful; see the notes after them.", "values": {"net_doping_per_cm3": [1e+18, 1e+19, 1e+20, 1e+21], "seebeck_coefficient_microvolt_per_K": {"300 K": [-500, -316, -171, -57], "600 K": [-648, -451, -264, -108], "900 K": [-714, -516, -321, -147]}, "seebeck_coefficient_with_scattering_by_density_of_states_microvolt_per_K": {"300 K": [-347, -161, -51, -32], "600 K": [-504, -310, -146, -61], "900 K": [-596, -400, -217, -87]}, "seebeck_coefficient_by_axis_microvolt_per_K": {"a": {"300 K": [-496, -312, -170, -58], "600 K": [-647, -450, -264, -110], "900 K": [-716, -518, -324, -151]}, "c": {"300 K": [-511, -326, -176, -55], "600 K": [-649, -452, -263, -102], "900 K": [-708, -510, -315, -137]}}, "conductivity_over_relaxation_time_1e18_per_ohm_m_s": {"300 K": [0.052, 0.5, 4.3, 36], "600 K": [0.041, 0.41, 3.9, 35], "900 K": [0.037, 0.37, 3.6, 33]}, "conductivity_over_relaxation_time_by_axis_1e18_per_ohm_m_s": {"a": {"300 K": [0.058, 0.56, 4.7, 39], "600 K": [0.045, 0.45, 4.3, 38], "900 K": [0.041, 0.41, 4.0, 37]}, "c": {"300 K": [0.04, 0.39, 3.5, 29], "600 K": [0.033, 0.33, 3.2, 28], "900 K": [0.03, 0.3, 2.9, 26]}}, "fermi_level_above_the_conduction_band_bottom_eV": {"300 K": [-0.07, 0.0, 0.07, 0.23], "600 K": [-0.22, -0.1, 0.02, 0.21], "900 K": [-0.41, -0.23, -0.05, 0.19]}, "conductivity_mass_in_electron_masses": {"300 K": [0.54, 0.56, 0.65, 0.78], "600 K": [0.69, 0.69, 0.71, 0.81], "900 K": [0.76, 0.76, 0.77, 0.85]}, "seebeck_mass_in_electron_masses": {"300 K": [1.1, 1.2, 1.6, 1.9], "600 K": [1.7, 1.7, 1.8, 2.0], "900 K": [1.8, 1.8, 1.9, 2.0]}, "highest_power_factor_over_relaxation_time_1e10_W_per_m_K2_s": {"300 K": 14, "600 K": 41, "900 K": 72}, "doping_at_that_power_factor_per_cm3": {"300 K": 3e+20, "600 K": 7e+20, "900 K": 1e+21}, "seebeck_coefficient_at_that_power_factor_microvolt_per_K": {"300 K": -116, "600 K": -130, "900 K": -147}, "gap_of_these_bands_eV": 2.21}, "structure": {"cell": {"a": 3.795, "c": 19.904}, "sites": [["Ba", "3a", 0, 0, 0], ["Sr", "3a", 0, 0, 0.1864], ["N", "3a", 0, 0, 0.5921], ["F", "3a", 0, 0, 0.776]], "relaxed_in": "r²SCAN", "starting_structure": "a calculated one from the Alexandria database"}, "ground_state": {"method": "r²SCAN", "program": "dft", "energy_above_hull_meV_per_atom": 16, "magnetic_order": "none"}, "notes_on_the_results": {"notes": ["The bands have a gap of 2.21 eV, against a gap of 2.24 eV without spin–orbit coupling.", "Within 0.3 eV of their bottom, the conduction bands have minima at Γ (one valley) and at the zone-boundary point k = (0, 0.5, 1) (3 valleys, 0.06 eV higher). Here k is in the reciprocal axes of the conventional cell. Valleys with a barrier of under 15 meV between them count as one.", "The highest power factor is sought among the dopings of 10¹⁷ to 10²¹ per cm³ that give the coefficient the carriers' own sign, and leave the Fermi level within 0.5 eV of the gap. At 900 K it is still rising at one of those limits."]}, "run_times": {"this_property": ["r²SCAN+SOC single point with band energies, 2 runs (4 atoms, 108 k-points): 14 s (bands at 22 k-points) and 23 s (bands at 58 k-points) on 4 vCPUs (Intel Xeon).", "r²SCAN+SOC single point with band energies (4 atoms, 108 k-points, bands at 115 k-points): 8 s on 16 vCPUs (Intel Xeon).", "BoltzTraP2, band interpolation and Boltzmann transport (4 atoms, 10 bands, 159 irreducible k-points): 11 s on 4 vCPUs (AMD EPYC).", "BoltzTraP2, band interpolation and search for valleys (4 atoms, 10 bands, 159 irreducible k-points): 5 s on 4 vCPUs (AMD EPYC).", "Together these used 5.7 vCPU-minutes."]}}